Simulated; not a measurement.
{"formula": "Ba2Cu4USe6", "space_group": "P2_1/c", "property": "refractive index and optical absorption", "method": {"name": "r²SCAN by independent particles, moved to HSE06's gap, without excitons, local fields, phonons or spin–orbit coupling", "program": "dft", "known_error": "We have no test on magnets, and in our tests on 54 other crystals with direct gaps over 1.2 eV, it missed the refractive index measured below the gap by 3% on average."}, "notes": ["Spin–orbit coupling, which is left out, splits a partly filled f shell, and may change the gap and this spectrum markedly.", "The onsets share the error of HSE06's gap. We have no test on such magnets, and in our tests on four magnetic dioxides of actinides HSE06 missed the measured gap by 0.3 eV on average.", "Coordinates of k are in the reciprocal axes of the conventional cell.", "The remaining notes are on the crystal's structure and ground state.", "A partly filled 5f shell has several states in r²SCAN, and a calculation can end in one that is up to 0.1 eV per atom above the lowest, with another gap and another ranking of the magnetic orders.", "The ground state's moments on uranium are the spins alone, without the orbital moments that spin–orbit coupling brings. The real moments on uranium, and their order, may be quite different, or they may vanish.", "r²SCAN puts the filled 5f levels of uranium too high and the empty ones too low, so the real gap may be much wider than r²SCAN's.", "r²SCAN can choose the wrong magnetic order, or give one to a crystal that really has none."], "caution": "Some of these results are doubtful; see the notes after them.", "values": {"refractive_index_at_long_wavelengths": 2.65, "electronic_permittivity": 7.03, "refractive_index_at_589_nm": 3.05, "refractive_index_at_589_nm_by_polarisation": {"at 28° from a": 2.83, "at 11° from c": 2.98, "along b": 3.33}, "birefringence_at_long_wavelengths": 0.213, "birefringence_at_589_nm": 0.501, "abbe_number": null, "onset_of_direct_absorption_at_1_per_μm_eV": 2.13, "onset_above_band_gap_eV": 0.2, "onset_of_direct_absorption_at_10_per_μm_eV": 2.88, "direct_absorption_at_589_nm_per_μm": 0.23, "efficiency_of_an_ideal_solar_cell_0.5_μm_thick_by_direct_absorption_percent": 17.6}, "structure": {"cell": {"a": 7.297, "b": 9.875, "c": 8.976, "beta": 107.79}, "sites": [["Ba", "4e", 0.482, 0.2345, 0.3739], ["Cu", "4e", 0.0036, 0.5002, 0.8605], ["Cu", "4e", 0.07, 0.7473, 0.2669], ["U", "2a", 0, 0, 0], ["Se", "4e", 0.1055, 0.2159, 0.5276], ["Se", "4e", 0.2841, 0.5533, 0.3499], ["Se", "4e", 0.2885, 0.5618, 0.7917]], "relaxed_in": "r²SCAN", "starting_structure": "a calculated one from the Materials Project"}, "ground_state": {"method": "r²SCAN", "program": "dft", "energy_above_hull_meV_per_atom": 0, "magnetic_order": "ferromagnetic", "kind_of_order_is_decided_in_this_method": false}, "notes_on_the_results": {"notes": ["Every transition is moved up by 1.25 eV, which makes the least direct gap 2.08 eV, as in HSE06. The band gap in HSE06 is 1.94 eV, and without phonons nothing is absorbed between the two.", "The transition across r²SCAN's least direct gap, at the zone-boundary point k = (0.5, 0, 0), is forbidden or nearly so: its Kane energy 2|p|²/m is under 0.01 eV. The first transition at that point whose mean Kane energy is 1 eV or more lies 1.16 eV higher.", "The polarisations' onsets lie close together: their spread, from where one reaches 1 per μm to where all do, is 0.02 eV.", "Up to 9 eV, the mean ε₂, smoothed by 0.1 eV, has peaks of 1.4 at 2.3 eV, 7.2 at 4.5 eV and 7.9 at 7.1 eV.", "Light of 589 nm lies above the direct gap, so the index there is the real part of a complex one, which we haven't tested and which can change fast with the wavelength. The mean index rises by 0.1918 from 656 to 486 nm, for an Abbe number of 10.8, which doesn't count, since the crystal absorbs at or near those wavelengths.", "Sunlight (AM1.5G) offers 16.1 mA/cm² above the band gap of 1.94 eV, of which a film 500 nm thick on a mirror, with no reflection at its front, absorbs 11.8 by direct transitions. With only the radiative loss of a perfect absorber with that gap, a film's efficiency would be 17.6%. That is as uncertain as the absorption near the edge.", "The shift exceeds the gap that it corrects, so the strength of the absorption near the edge is uncertain. Where that absorption is strong, the index is uncertain too, even at long wavelengths. In a magnet one shift for all transitions is crude, and those within an ion's own shell, which colour many such crystals, are missing. With uranium, spin–orbit coupling could lower the edge by anything from almost nothing to about 1.2 eV, and no value from this spectrum is corrected for that. If p, d or f levels of uranium form a band edge, spin–orbit coupling mixes them, which can brighten a weak or forbidden transition, though not one that parity forbids. r²SCAN misplaces the f levels of uranium, so the transitions from or to them are unreliable.", "The remaining notes are on the crystal's structure and ground state.", "The magnetic order is undecided, since the lowest states are too close to rank with confidence.", "The gap depends on the order: in r²SCAN and on the same k-points, another state, with opposed spins and no net moment, has a gap that is 0.12 eV wider."]}, "run_times": {"this_property": ["HSE06 single point with band energies, 2 runs (26 atoms, 20 k-points, bands at 8 k-points, spin-polarised): 33 to 61 min each on 32 vCPUs (AMD EPYC).", "PBEsol+U single point, with its SCF unconverged, 2 runs (26 atoms, 6 k-points, spin-polarised): 4.2 to 8.2 min each on 4 vCPUs (AMD EPYC).", "PBEsol+U single point (26 atoms, 6 k-points, spin-polarised): 3.7 min on 16 vCPUs (AMD EPYC).", "PBEsol+U single point (26 atoms, 6 k-points, spin-polarised): 61 s on 4 vCPUs (AMD EPYC).", "PBEsol+U search for the lowest filling of the orbitals (26 atoms, 6 k-points, spin-polarised, light settings): 17 min on 4 vCPUs (AMD EPYC).", "r²SCAN single point with independent-particle optics, 2 runs (26 atoms, 72 k-points, spin-polarised): 21 min (1 k-point for the optics, 82 empty bands) and 64 min (158 empty bands, k·p interpolation between the k-points) on 32 vCPUs.", "r²SCAN single point with independent-particle optics, with its SCF unconverged, 2 runs (26 atoms, 72 k-points, 1 k-point for the optics, 82 empty bands, spin-polarised): 8.8 to 19 min each on 16 vCPUs (AMD EPYC).", "Together these used 106 vCPU-hours."]}}